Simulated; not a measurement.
{"formula": "GeTe", "space_group": "R3m", "property": "electronic permittivity and Born charges", "method": {"name": "HSE06 perturbation theory, with the ions held, on the structure from r²SCAN+rVV10", "program": "dft", "known_error": "In our tests of HSE06 on 19 crystals without moments, the electronic permittivity was typically 2% from the measured one, and at worst 35% too low."}, "notes": ["The indices and the reflectance, at normal incidence, hold well below the gap and above the vibrations, and the polarisability is by Clausius and Mossotti's relation. A single permittivity is a mean over directions, and the single index and the reflectance follow from the mean electronic permittivity. The principal indices are listed lowest first, and the birefringence is their spread.", "Tensors have x along a and y in the plane of a and b, and a Born tensor is that of the atom at its site's listed position, with a row for each direction of the field.", "The structure's stability wasn't tested in HSE06.", "The values leave out spin–orbit coupling.", "The remaining notes are on the crystal's structure and ground state.", "A real form can lie above another if it is made at high pressure or temperature. DFT can also misrank two forms, as r²SCAN puts rutile above anatase, and hcp Co above bcc.", "Without spin–orbit coupling, a narrow gap in r²SCAN+rVV10 of a compound of Sb, Te, Hg or Tl can be too wide as well as too narrow."], "caution": "Some of these results are doubtful; see the notes after them.", "values": {"electronic_permittivity": 31.9, "refractive_index": 5.65, "principal_refractive_indices": [5.207, 5.852, 5.852], "birefringence": 0.646, "reflectance_below_the_gap": 0.489, "electronic_polarisability_Å3_per_formula_unit": 11.8, "electronic_permittivity_tensor": [[34.2, 0, 0], [0, 34.2, 0], [0, 0, 27.1]], "born_charges_e": [{"site": "Ge", "mean": 4.64, "tensor": [[5.39, 0, 0], [0, 5.39, 0], [0, 0, 3.14]]}, {"site": "Te", "mean": -4.64, "tensor": [[-5.39, 0, 0], [0, -5.39, 0], [0, 0, -3.14]]}]}, "measured": ["The measured electronic permittivity is about 32, without the free carriers' part, by infrared ellipsometry, on a polycrystalline film (Yang et al., Scientific Reports, 2019).", "Measured: electronic permittivity 36 (295 K).", "Measured: electronic permittivity 35 (2e+20 carriers per cm³, p-type).", "Measured: electronic permittivity 35 (2e+20 carriers per cm³).", "Measured: refractive index 6.", "Measured: refractive index 6 (polycrystal, 298 K, zero-frequency limit, electronic part only)."], "structure": {"cell": {"a": 4.172, "c": 10.811}, "sites": [["Ge", "3a", 0, 0, 0], ["Te", "3a", 0, 0, 0.4677]], "relaxed_in": "r²SCAN+rVV10", "starting_structure": "a calculated one from the Materials Project"}, "ground_state": {"method": "r²SCAN+rVV10", "program": "dft", "energy_above_hull_meV_per_atom": 24, "magnetic_order": "none"}, "notes_on_the_results": {"notes": ["Where the gap without exact exchange is narrow or closed, as it is here, HSE06's electronic permittivity can be far off.", "The remaining notes are on the crystal's structure and ground state.", "The crystal lies 24 meV per atom above another structure of this formula, one from Alexandria in space group R-3m, whose strongest bonds, judged by their lengths, form layers."]}, "run_times": {"this_property": ["HSE06 single point (2 atoms, 162 k-points): 16 s on 16 vCPUs (AMD EPYC).", "HSE06 DFPT permittivity and Born charges with their ground state (2 atoms, 162 k-points, 6,776-point k-mesh for the field's response in a reduced basis, 3×3×3 k-mesh for the exact exchange in that response): 6.7 min on 32 vCPUs (AMD EPYC).", "Together these used 3.7 vCPU-hours."]}}